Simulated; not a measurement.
{"formula": "C10H22N4O8", "space_group": "P1", "property": "effective masses", "method": {"name": "r²SCAN+rVV10 without spin–orbit coupling or phonons, as the bare bands' conductivity masses, averaged over each edge's carriers at 300 K", "program": "The DFT code and BoltzTraP2 26.3.1"}, "notes": ["A carrier's mass is the harmonic mean over directions.", "The distance to the next band is the least at one k-point, among the states within 0.1 eV of the edge.", "A density-of-states mass gives the effective density of states at 300 K, and can lie under the conductivity mass where a band isn't parabolic.", "Values are capped at 50 mₑ. A heavier mass is only rough, and the interpolation's noise can make it far too light.", "Coordinates of k are in the reciprocal axes of the conventional cell.", "The remaining notes are on the crystal's structure and ground state.", "In a crystal of molecules, the gap in r²SCAN+rVV10 was typically 35 to 45% narrower than by G₀W₀ in our tests."], "caution": "Some of these results are doubtful; see the notes after them.", "values": {"electron_mass_mₑ": 3.6, "electron_masses_by_direction_mₑ": {"along a": 1.2, "at 11° from b": "over 50", "at 3° from the normal to the ab plane": "over 50"}, "electron_density_of_states_mass_mₑ": 8.9, "effective_density_of_conduction_states_at_300_K_per_cm3": 6.7e+20, "conduction_bottom_at": "zone-boundary point k = (0.5, 0, 0)", "distance_to_the_next_conduction_band_eV": 2.6, "hole_mass_mₑ": 46, "hole_masses_by_direction_mₑ": {"at 5° from a": 17, "at 16° from b": "over 50", "at 2° from the normal to the ab plane": "over 50"}, "hole_density_of_states_mass_mₑ": 23, "effective_density_of_valence_states_at_300_K_per_cm3": 2.7e+21, "valence_top_at": "near k = (0.21, 0.19, −0.04)", "distance_to_the_next_valence_band_eV": 0.15}, "structure": {"cell": {"a": 5.305, "b": 7.574, "c": 9.643, "alpha": 109.77, "beta": 96.41, "gamma": 100.54}, "sites": [["C", "1a", 0, 0, 0], ["C", "1a", 0.0155, 0.0322, 0.1654], ["C", "1a", 0.0333, 0.5385, 0.1334], ["C", "1a", 0.2816, 0.6407, 0.1778], ["C", "1a", 0.348, 0.1451, 0.3921], ["C", "1a", 0.4671, 0.6982, 0.3209], ["C", "1a", 0.6225, -0.0192, 0.7145], ["C", "1a", 0.6829, 0.807, 0.7457], ["C", "1a", 0.7465, 0.8513, 0.914], ["C", "1a", 0.8591, 0.4504, 0.2151], ["H", "1a", 0.0094, 0.1355, 0.981], ["H", "1a", 0.0054, 0.9755, 0.4043], ["H", "1a", 0.0628, 0.858, 0.6981], ["H", "1a", 0.1682, 0.9465, 0.9619], ["H", "1a", 0.2056, 0.5572, 0.3957], ["H", "1a", 0.2176, 0.4615, 0.8144], ["H", "1a", 0.2541, 0.0554, 0.5597], ["H", "1a", 0.3981, 0.2213, 0.2133], ["H", "1a", 0.3701, 0.6922, 0.0982], ["H", "1a", 0.4405, 0.2542, 0.8087], ["H", "1a", 0.5195, 0.3911, 0.9725], ["H", "1a", 0.5123, 0.6863, 0.6965], ["H", "1a", 0.5819, 0.9013, 0.9605], ["H", "1a", 0.6638, 0.2063, 0.5523], ["H", "1a", 0.7107, 0.3135, 0.4202], ["H", "1a", 0.7495, 0.7153, 0.9296], ["H", "1a", 0.8387, 0.6945, 0.5562], ["H", "1a", 0.8635, 0.104, 0.2085], ["H", "1a", 0.9258, 0.3622, 0.7568], ["H", "1a", 0.9565, 0.6362, 0.7014], ["H", "1a", 0.9729, 0.8915, 0.1763], ["H", "1a", 0.9411, 0.5136, 0.0199], ["O", "1a", 0.0487, 0.4847, 0.7787], ["O", "1a", 0.4028, 0.634, 0.4253], ["O", "1a", 0.3962, 0.008, 0.7286], ["O", "1a", 0.4797, 0.3924, 0.8713], ["O", "1a", 0.6335, 0.3592, 0.1441], ["O", "1a", 0.6832, 0.8025, 0.338], ["O", "1a", 0.7986, 0.087, 0.6836], ["O", "1a", 0.9404, 0.4674, 0.3496], ["N", "1a", 0.1914, 0.0485, 0.454], ["N", "1a", 0.2716, 0.1403, 0.2542], ["N", "1a", 0.585, 0.2489, 0.471], ["N", "1a", 0.8994, 0.7453, 0.6702]], "relaxed_in": "r²SCAN+rVV10", "starting_structure": "a measured one from the Crystallography Open Database"}, "ground_state": {"method": "r²SCAN+rVV10", "program": "dft", "energy_above_hull_meV_per_atom": 110, "magnetic_order": "none"}, "notes_on_the_results": {"notes": ["Electrons, whose edge lies at the zone-boundary point k = (0.5, 0, 0): 1.21 mₑ along a, 740 at 11° from b and 5000 at 3° from the normal to the ab plane, with a harmonic mean of 3.63. Their density-of-states mass, with all bands and valleys, is 8.94 mₑ. At the edge's own wavevector, the next band lies 2.72 eV higher. Among the states within 0.1 eV of the edge, that vertical distance falls to about 2.60 eV.", "Holes, whose edge lies at a point near k = (0.21, 0.19, −0.04): 17.3 mₑ at 5° from a, 150 at 16° from b and 1100 at 2° from the normal to the ab plane, with a harmonic mean of 46.0. Their density-of-states mass, with all bands and valleys, is 22.8 mₑ. At the edge's own wavevector, the next band lies 0.25 eV lower. Among the states within 0.1 eV of the edge, that vertical distance falls to about 0.15 eV.", "HSE06 puts the valence top near k = (0.25, 0.33, 0), so the holes' masses may differ from these.", "The remaining notes are on the crystal's structure and ground state.", "The crystal's relaxation moved far from the starting structure.", "Its volume ends 8% smaller than in the measured structure from which it began. The calculation leaves out thermal and zero-point expansion."], "on_the_method": {"known_error": "We have no test on crystals of molecules or on bands as narrow as its electrons' and holes', whose masses depend strongly on the functional, and whose real carriers often hop as small polarons."}}, "run_times": {"this_property": ["r²SCAN+rVV10 single point with band energies, 6 runs (44 atoms, 30 k-points): from 9 s (bands at 1 k-point) to 46 s (bands at 320 k-points) on 16 vCPUs (AMD EPYC), summing to 3.0 min.", "BoltzTraP2, band interpolation and Boltzmann transport (44 atoms, 5 bands, 606 irreducible k-points): 7 s on 4 vCPUs (Intel Xeon).", "Together these used 48 vCPU-minutes."]}}